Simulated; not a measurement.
{"formula": "MgInGe", "space_group": "P-62m", "property": "Bader charges", "method": {"name": "r²SCAN, with Bader's analysis of the density", "program": "our DFT code", "known_error": "In our tests on over 100 crystals, our DFT code's and VASP's mean charges of an element differed by 0.01 e in the median, and by about 0.3 e at most, in perchlorates, where our DFT code's match a calculation with all the electrons."}, "notes": ["Sites are numbered by element in the order of the structure's list, and are given only where an element's atoms differ by 0.05 e or more.", "A Bader charge is not an oxidation state: in a salt it's usually smaller, and in an alloy it also counts how the atoms share the space.", "Our own script averages the atoms' charges, and gives any maximum of the density on a bond between two like atoms of a non-metal or metalloid to those atoms.", "Electrons between the atoms, as in an electride, count as an atom's unless the density has a maximum there."], "values": {"mean_charges_e": {"Mg": 1.54, "In": 0.11, "Ge": -1.65}, "charges_of_unlike_sites_e": {"Ge1": -2.16, "Ge2": -1.39}, "mean_basin_volumes_Å3": {"Mg": 7.1, "In": 25.6, "Ge": 32.3}}, "structure": {"cell": {"a": 7.277, "c": 4.248}, "sites": [["Mg", "3f", 0.2585, 0, 0], ["In", "3g", 0.5877, 0, 0.5], ["Ge", "1b", 0, 0, 0.5], ["Ge", "2c", "1/3", "2/3", 0]], "relaxed_in": "r²SCAN", "starting_structure": "a calculated one from the Alexandria database"}, "ground_state": {"method": "r²SCAN", "program": "our DFT code", "energy_above_hull_meV_per_atom": 109, "magnetic_order": "none"}, "run_times": {"this_property": ["Our DFT code, r²SCAN single point with Bader charges (9 atoms, 588 k-points): 39 s on 4 vCPUs (Intel Xeon)."]}}